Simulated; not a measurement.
{"formula": "NiFeSe2", "space_group": "P-4m2", "property": "one free layer's structure and bands, and the energy to peel it off the crystal", "method": {"name": "r²SCAN+rVV10", "program": "dft", "known_error": "Layers with moments or a Hubbard U are all but untested against measurement, and in our tests of r²SCAN+rVV10 on others its exfoliation energies lay within the wide scatter of measurements for three crystals and 35% under the one measurement for a fourth, and of gapless layers only graphene has been compared, whose work function it put 0.3 eV too low."}, "notes": ["The layer's values leave out spin–orbit coupling.", "The free layer keeps the order of spins that it has within the crystal, though the crystal as a whole is antiferromagnetic, and no other was tried.", "r²SCAN can give a metal moments that the real one lacks, so the layer's may be false, and so may the bands that it has with them.", "The crystal's spins or orbitals distort it. The bulk structure given here averages that out, but the layer keeps it, and its strain and contacts are counted from the distorted crystal.", "The shortest contact between the crystal's layers is Se–Se.", "The layer was relaxed with about 14 Å of vacuum between its images, keeping its symmetry, and wasn't tested for distortions or unstable vibrations. Its cell is converged to about 0.3% by its stress, with any steps made between relaxations in fixed cells.", "The space group and the ground state are the bulk crystal's, as are the sizes of the errors in the later notes, though their warnings about the method hold for the layer too.", "The remaining notes are on the crystal's structure and ground state.", "Without a U, r²SCAN+rVV10 can turn an insulating sulfide or selenide with moments into a metal, as r²SCAN did GaV₄S₈ in our tests, though most such metals had no gap in HSE06 either.", "r²SCAN+rVV10 can give a metal moments that are too large, or that the real one lacks, and can choose the wrong order."], "caution": "The crystal's structure or ground state is in some doubt; see the notes after the results.", "structure": {"free_layer": {"layer_group_in_its_standard_setting": "p-42m", "cell": {"a": 5.262, "b": 5.262, "gamma": 90.0}, "columns": ["element", "x", "y", "height_Å", "moment_within_its_sphere_μB"], "atoms": [["Ni", 0.0, 0.5, 0.0, 0.6], ["Ni", 0.5, 0.0, 0.0, 0.6], ["Fe", 0.0, 0.0, 0.0, -3.0], ["Fe", 0.5, 0.5, 0.0, 3.2], ["Se", 0.2465, 0.2465, -1.488, 0.05], ["Se", 0.7535, 0.7535, -1.488, 0.05], ["Se", 0.2465, 0.7535, 1.488, 0.05], ["Se", 0.7535, 0.2465, 1.488, 0.05]], "relaxed_in": "r²SCAN+rVV10"}, "bulk_crystal": {"cell": {"a": 3.73, "c": 5.526}, "sites": [["Ni", "1a", 0, 0, 0], ["Fe", "1b", 0.5, 0.5, 0], ["Se", "2g", 0, 0.5, 0.2671]], "relaxed_in": "r²SCAN+rVV10", "starting_structure": "a calculated one from the Alexandria database"}}, "values": {"exfoliation_energy_meV_per_Å2": 24.7, "exfoliation_energy_meV_per_atom": 86, "layer_band_gap_eV": 0.0, "layer_states_at_fermi_level_per_eV_per_atom": 0.72, "layer_work_function_eV": 5.15, "layer_magnetic_order": "ferrimagnetic", "layer_net_moment_μB_per_formula_unit": 0.86, "layer_thickness_between_outermost_nuclei_Å": 2.98, "layer_strain_when_freed_percent": {"least": -0.3, "greatest": -0.2}, "layer_spacing_in_the_crystal_Å": 5.53, "shortest_contact_between_layers_Å": 3.66}, "ground_state": {"method": "r²SCAN+rVV10", "program": "dft", "energy_above_hull_meV_per_atom": 31, "magnetic_order": "antiferromagnetic"}, "notes_on_the_results": {"notes": ["The remaining notes are on the crystal's structure and ground state.", "The crystal's relaxation began in space group Pm with 4 atoms in the primitive cell, and ended within 0.03 Å of the higher symmetry of space group P-4m2.", "In its magnetic order, a distortion shifts atoms by up to 0.02 Å, which is averaged out in the structure that is given."]}, "run_times": {"this_property": ["r²SCAN+rVV10 single point, 3 runs (spin-polarised): from 25 s (8 atoms, 121 k-points, cell with vacuum) to 3.0 min (16 atoms, 726 k-points) on 16 vCPUs (AMD EPYC), summing to 4.8 min.", "r²SCAN+rVV10 single point (8 atoms, 121 k-points, spin-polarised, cell with vacuum): 35 s on 4 vCPUs (AMD EPYC).", "r²SCAN+rVV10 relaxation in a fixed cell, 3 runs (8 atoms, 121 k-points, spin-polarised, cell with vacuum): from 13 s (4 steps) to 15 s (3 steps) on 16 vCPUs (AMD EPYC), summing to 42 s.", "r²SCAN+rVV10 single point with band energies, 2 runs (8 atoms, 121 k-points, spin-polarised, cell with vacuum): 21 s (bands at 19 k-points) and 33 s (bands at 78 k-points) on 16 vCPUs (AMD EPYC).", "Together these used 1.7 vCPU-hours."]}}